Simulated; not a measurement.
{"material": "amorphous Ca₅₅Al₄₅", "nominal_atomic_percent": {"Al": 45.0, "Ca": 55.0}, "how_its_cells_were_made": "The learned potential PET-MAD-S 1.6 cooled 6 melts of about 100 atoms (starting temperature 1400 to 1600 K) at 16 to 18 K/ps, with its pressure corrected to DFT's, to 45% of their starting temperature, and then to 300 K in a few ps. VASP, in r²SCAN at one k-point, without spin, then relaxed each glass's atoms and volume at 0 K. So fast a quench leaves more disorder than a real glass has, and the composition may really crystallise or unmix.", "cell": "Number 2 of 6. One cell's values scatter about the glass's.", "atoms_in_the_cell": {"Al": 46, "Ca": 56}, "structure": {"method": "A learned potential's quench, relaxed in r²SCAN by VASP.", "cubic_cell_side_angstrom": 14.37, "positions_angstrom": {"Al": [[11.2, 2.79, 3.51], [3.74, 6.32, 4.25], [3.16, 14.21, 0.56], [6.86, 0.02, 5.53], [14.22, 9.7, 8.12], [10.03, 9.36, 4.02], [6.88, 10.03, 4.49], [0.22, 10.0, 2.12], [8.87, 13.96, 7.28], [14.05, 6.02, 4.85], [5.39, 12.25, 4.91], [9.21, 7.72, 1.76], [13.22, 3.37, 5.28], [7.67, 0.85, 13.0], [11.52, 0.06, 2.52], [2.79, 12.73, 4.37], [3.84, 5.21, 6.73], [2.22, 13.99, 10.36], [5.84, 0.29, 0.51], [11.72, 9.53, 9.35], [3.95, 10.67, 6.59], [3.42, 2.58, 7.25], [4.18, 4.82, 1.84], [1.74, 0.38, 2.81], [13.91, 10.41, 10.75], [3.78, 1.75, 9.9], [12.14, 5.21, 10.45], [2.77, 9.6, 0.76], [13.37, 4.42, 2.68], [1.36, 11.27, 6.31], [9.49, 1.78, 8.64], [8.38, 3.19, 13.99], [12.62, 7.69, 11.28], [11.52, 12.04, 10.56], [8.21, 10.18, 2.07], [7.99, 7.64, 4.15], [13.72, 1.66, 3.11], [2.02, 0.77, 12.77], [13.1, 11.9, 12.78], [1.27, 1.53, 8.79], [6.13, 2.93, 1.48], [11.26, 14.16, 8.9], [2.0, 12.05, 1.87], [8.04, 5.61, 5.77], [10.21, 7.43, 10.21], [6.41, 4.92, 7.72]], "Ca": [[6.92, 7.15, 10.16], [9.2, 8.34, 7.06], [3.1, 6.39, 13.46], [10.68, 13.73, 13.51], [10.47, 2.57, 11.52], [7.7, 12.21, 13.88], [1.88, 11.98, 12.87], [13.64, 5.54, 13.38], [8.57, 13.75, 10.43], [5.56, 7.92, 2.08], [8.93, 12.47, 4.17], [6.38, 1.66, 8.08], [8.49, 1.04, 2.12], [1.07, 3.37, 11.26], [6.75, 11.5, 7.55], [13.54, 0.28, 11.35], [11.01, 9.73, 12.79], [1.14, 7.44, 10.28], [12.54, 2.68, 8.43], [7.79, 8.8, 13.63], [10.98, 11.52, 7.14], [0.96, 0.84, 5.8], [14.14, 12.89, 8.48], [0.16, 9.04, 13.51], [2.67, 10.79, 9.39], [11.42, 11.19, 1.72], [4.54, 2.61, 13.11], [8.52, 4.76, 2.39], [14.1, 13.97, 0.55], [7.16, 3.33, 10.86], [1.44, 6.82, 2.19], [6.43, 5.55, 13.83], [13.95, 12.57, 3.93], [8.74, 10.25, 10.26], [4.75, 0.73, 3.37], [5.01, 13.66, 11.75], [3.0, 9.68, 3.86], [11.73, 2.69, 0.51], [0.91, 4.48, 7.57], [12.33, 7.53, 1.9], [13.19, 9.21, 5.04], [1.98, 3.7, 4.21], [12.62, 6.91, 7.84], [3.69, 13.75, 7.39], [10.06, 5.96, 13.1], [5.17, 11.72, 1.75], [4.59, 9.58, 12.46], [1.94, 7.82, 6.52], [10.89, 5.84, 4.64], [11.62, 0.53, 5.73], [8.86, 2.61, 5.62], [9.51, 4.87, 8.47], [5.62, 7.8, 6.41], [1.54, 2.9, 0.8], [5.69, 3.82, 4.67], [4.03, 4.94, 9.77]]}}, "density": {"method": "The volume that VASP's r²SCAN gave after the learned potential's quench.", "known_error": "Against 31 measured amorphous metals it was 3% high on average, and its root-mean-square error in a change was 9%.", "g_per_cm3": 1.95}, "resistivity": {"method": "Calculated by the Kubo–Greenwood formula, in r²SCAN without spin, by our plane-wave PAW DFT code, at 500 eV on a shifted 3×3×3 mesh. The formula's delta function is broadened to a half-width of 0.1 eV at 1/e of its height. The conductivity is averaged over the axes. The structure is VASP's relaxed one, with no thermal motion, so the temperature enters only by the Fermi function. Spin–orbit coupling, localisation beyond the cell, and a real sample's impurities, voids and surfaces are left out.", "known_error": "It narrowly missed our bar on 93 measured amorphous metals with under 40% of Mn, Fe and Co. It was about 10% low on average, and the root-mean-square error of the logarithm was 26% (32% among films), against 53% for one constant. By a split made afterwards, the 71 that are based on transition metals give 21% against 28%, with 83% of clearly different pairs in the right order, where our bar is 85%. All ten that measure over 300 µΩ cm came out at 0.4 to 0.7 of that. Only one of the 93 held nitrogen, and none was a boride or phosphide of an early transition metal.", "at_300_k_microohm_cm": 218.0, "at_other_broadenings_microohm_cm": {"0.05 eV": 227.0, "0.2 eV": 216.0, "0.4 eV": 211.0}, "notes_on_the_results": {"cautions": ["The ten checked alloys that were calculated at over 200 µΩ cm came out at 0.5 to 1.4 of their measured values, and mostly too low."]}}, "density_of_states": {"method": "Our sums over the same levels, in r²SCAN without spin, by our plane-wave PAW DFT code, each broadened by exp(−x²/s²) with s = 0.15 eV, and counting both spins.", "known_error": "It wasn't checked against measurements. A measured Sommerfeld coefficient is larger than the bare one, by the electrons' coupling to vibrations and spins.", "at_the_fermi_level_per_ev_and_atom": 0.62}, "run_times": ["r²SCAN ground state and Kubo–Greenwood sums in our DFT code (102 atoms): 296 s on 16 vCPUs (AMD EPYC)."]}